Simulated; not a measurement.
{"formula": "LaCuZn", "space_group": "C2/m", "property": "orbital make-up of the electronic states", "method": {"name": "r²SCAN, with Löwdin's projections of the states", "program": "our DFT code", "known_error": "In our tests on 61 crystals, our DFT code and VASP agreed within 0.05 eV on a centre and 1 point on a share nine times in ten, but another choice of orbitals often changes a share by 10 to 60% of itself, and typically moves a centre by 0.1 eV, or by 0.3 for an early metal's d and 0.7 for a metal's p."}, "notes": ["Our DFT code projects the states on free atoms' orbitals, made orthogonal by Löwdin's method, and our own script averages over energy, so counts and shares are approximate.", "A shell's centre is the mean energy of the middle 80% of its filled states, over all its element's atoms, and its marks are the means around their 10% and 90% points. Its count includes its share of the bonds, so a formally empty shell has one too.", "In our tests against measurement (in arXiv:1505.05245 and arXiv:2007.11150), r²SCAN put the d states of Zn and Cd 1.6 to 3.2 eV too high.", "Energies are from the Fermi level, and states are counted down to −12 eV, or −17 for La 5d and Zn 3d. A shell may have gaps between its marks, so its centre is a mean and needn't be a level. Weight in a distant band can pull a mark far out, and the centre too.", "Densities of states are of both spins, and are converged to about 5%, except beside narrow peaks and in dips. Those at the Fermi level are averaged over about 0.1 eV, so beside a steep edge they take in its tail.", "The rest of the states lies in shells that aren't named, such as most elements' outer s, or in no orbital, as between the atoms. Most metals' empty p shells aren't projected on, so their neighbours' counts and shares take in part of that weight.", "The d shell of La is wide enough to take in part of the neighbours' states, so its weight in the filled states and at the Fermi level can be too high.", "The f shell of La is empty in the free atom, so its count is mixed in from other states, and its weight in the filled states and at the Fermi level depends much on the projection."], "structure": {"cell": {"a": 9.939, "b": 4.488, "c": 7.257, "beta": 129.61}, "sites": [["La", "4i", 0.051, 0, 0.2943], ["Cu", "4i", 0.3452, 0, 0.2899], ["Zn", "4i", 0.3245, 0, 0.8969]], "relaxed_in": "r²SCAN", "starting_structure": "a calculated one from the Alexandria database"}, "values": {"filled_shells": {"La 5d": {"electrons_per_atom": 2.7, "centre_eV": -2.07, "lower_mark_eV": -5.1, "upper_mark_eV": -0.3}, "La 4f": {"electrons_per_atom": 0.2, "centre_eV": -1.45, "lower_mark_eV": -4.1, "upper_mark_eV": -0.2}, "Cu 3d": {"electrons_per_atom": 9.7, "centre_eV": -3.18, "lower_mark_eV": -3.7, "upper_mark_eV": -2.6}, "Zn 3d": {"electrons_per_atom": 9.9, "centre_eV": -7.33, "lower_mark_eV": -7.5, "upper_mark_eV": -7.2}}, "states_at_the_fermi_level_per_eV_per_atom": 0.54, "mean_states_per_eV_per_atom_in_ranges_from_the_fermi_level": {"−1.5 to 0 eV": 0.53, "−0.3 to 0 eV": 0.54, "0 to 0.3 eV": 0.7, "0 to 1.5 eV": 0.75}, "shares_at_the_fermi_level_percent": {"La 5d": 57, "La 4f": 7, "Cu 3d": 5, "Zn 3d": 1, "the rest": 31}, "states_at_the_fermi_level_per_eV_per_atom_of_its_element": {"La 5d": 0.92, "La 4f": 0.11, "Cu 3d": 0.075, "Zn 3d": 0.008}}, "ground_state": {"method": "r²SCAN", "program": "our DFT code", "energy_above_hull_meV_per_atom": 12, "magnetic_order": "none"}, "notes_on_the_results": {"notes": ["Within 1.5 eV of the Fermi level the density of states, per eV and atom and averaged over about 0.1 eV, is highest (0.90) at +1.05 eV. Within 1.5 eV of the Fermi level it is lowest (0.29) at −1.25 eV.", "The remaining notes are on the crystal's structure and ground state.", "Another structure of this formula, one from Alexandria in space group Pnma, lies 5 meV per atom below the crystal."]}, "run_times": {"this_property": ["Our DFT code, r²SCAN single point with density of states (6 atoms, 9×9×9 k-mesh, 17×17×17 k-mesh for the density of states): 44 s on 16 vCPUs (AMD EPYC)."]}}